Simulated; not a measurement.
{"formula": "Zr3Pt4", "space_group": "R-3", "property": "electric field gradients and quadrupole couplings", "method": {"name": "r²SCAN", "program": "dft", "known_error": "These runs use's own PAW data, which differ from the ground state's."}, "notes": ["The gradients are for atoms at rest. Vzz is the tensor's principal value of largest size. A coupling is the size of eQVzz/h, for the isotope's tabulated quadrupole moment Q (Stone, IAEA, INDC(NDS)-0833, 2021). A site's number counts its element's sites in the structure's order.", "Spin–orbit coupling is left out, which can move the gradients at and beside Pt. In our tests it moved some heavy elements' by next to nothing, and Bi's in Bi₂Se₃ by over half."], "caution": "Some of these results are doubtful; see the notes after them.", "values": {"sites": {"Zr": {"Vzz_1e21_V_per_m2": -3.21, "asymmetry": 0.24, "isotope": "91Zr", "quadrupole_coupling_size_MHz": 13.7, "highest_NQR_line_MHz": 4.06}, "Pt1": {"Vzz_1e21_V_per_m2": -29.0, "asymmetry": 0.0, "Vzz_axis": "along c (towards a neighbouring Pt)"}, "Pt2": {"Vzz_1e21_V_per_m2": -27.8, "asymmetry": 0.0, "Vzz_axis": "along c (towards a neighbouring Pt)"}, "Pt3": {"Vzz_1e21_V_per_m2": 23.8, "asymmetry": 0.41, "Vzz_axis": "towards a neighbouring Zr"}}}, "structure": {"cell": {"a": 12.606, "c": 5.548}, "sites": [["Zr", "18f", 0.0432, 0.2158, 0.2274], ["Pt", "3a", 0, 0, 0], ["Pt", "3b", 0, 0, 0.5], ["Pt", "18f", 0.0539, 0.2703, 0.711]], "relaxed_in": "r²SCAN", "starting_structure": "a calculated one from the Materials Cloud three-dimensional crystals database, as copied in the data set Massive Atomic Diversity"}, "ground_state": {"method": "r²SCAN", "program": "dft", "energy_above_hull_meV_per_atom": 34, "magnetic_order": "none"}, "notes_on_the_results": {"notes": ["By Löwdin's projections in the DFT code, Pt1's d orbitals hold 8.98 electrons, and dxy + dx²−y² − (dxz + dyz)/2 − dz² is +0.06, with z along the axis of Vzz; Pt2's d orbitals hold 9.01 electrons, and dxy + dx²−y² − (dxz + dyz)/2 − dz² is +0.06, with z along the axis of Vzz; Pt3's d orbitals hold 8.93 electrons, and dxy + dx²−y² − (dxz + dyz)/2 − dz² is +0.01, with z along the axis of Vzz. These counts move charge from anions to cations, so they compare only between sites with like neighbours, and to about 0.03 electron. A positive imbalance makes Vzz more positive, but uneven p orbitals, which aren't counted, often outweigh it.", "The gradient at Pt1, Pt2 and Pt3 is what is left of large parts that cancel.", "At Zr, a coarser mesh of k-points may change the gradient by up to a quarter, or by 0.04 × 10²¹ V/m² where it is small.", "We haven't compared a gradient at Pt1, Pt2 and Pt3 with measurement, so the known error doesn't cover it."]}, "run_times": {"this_property": ["r²SCAN single point with electric field gradients (14 atoms, 864 k-points): 31 s on 16 vCPUs (Intel Xeon).", "r²SCAN single point with electric field gradients on a coarser k-mesh as a check (14 atoms, 432 k-points): 1.9 min on 4 vCPUs (Intel Xeon).", "r²SCAN single point (14 atoms, 432 k-points): 19 s on 16 vCPUs (AMD EPYC).", "Together these used 21 vCPU-minutes."]}}